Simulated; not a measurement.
{"formula": "La8Ir3AsTe4", "space_group": "R-3m", "property": "Mössbauer parameters", "of": {"nucleus": "193Ir"}, "method": {"name": "r²SCAN+rVV10", "program": "dft", "known_error": "These runs use the DFT code's usual PAW data, as the ground state did."}, "notes": ["The hyperfine field rests on the calculated magnetic order, leaves out its orbital and dipolar parts, which can be as large, and isn't given as a value. It has hardly been tested at this nucleus, and may be several times off.", "Spin–orbit coupling is left out, which can move the gradients at and beside Ir and Te. In our tests it moved some heavy elements' by next to nothing, and Bi's in Bi₂Se₃ by over half.", "The gradients are those of the magnetic state, whose order, uneven filling of the orbitals or slight distortion can give a site a gradient or an asymmetry that the structure's symmetry forbids."], "caution": "The crystal's structure or ground state is in some doubt; see the notes after the results.", "values": {"sites": {"Ir": {"isomer_shift_mm_per_s": 3.61, "quadrupole_splitting_mm_per_s": -1.93, "Vzz_1e21_V_per_m2": -12.2, "asymmetry": 0.42, "Vzz_axis": "at 81° to its shortest bond (to La)", "contact_hyperfine_field_T": null}}}, "structure": {"cell": {"a": 8.651, "c": 22.64}, "sites": [["La", "6c", 0, 0, 0.2377], ["La", "18h", 0.1611, 0.8389, 0.0965], ["Ir", "9d", 0.5, 0, 0.5], ["As", "3b", 0, 0, 0.5], ["Te", "3a", 0, 0, 0], ["Te", "9e", 0.5, 0, 0]], "relaxed_in": "r²SCAN+rVV10", "starting_structure": "a calculated one from the Alexandria database"}, "ground_state": {"method": "r²SCAN+rVV10", "program": "dft", "energy_above_hull_meV_per_atom": 33, "magnetic_order": "ferromagnetic", "kind_of_order_is_decided_in_this_method": false}, "notes_on_the_results": {"notes": ["The parameters are for atoms at rest. Velocities are for the γ ray of 73 keV. The splitting has the sign of eQVzz, for the ground level's tabulated quadrupole moment Q of +751 mb (Stone, IAEA, INDC(NDS)-0833, 2021).", "At Ir, a coarser mesh of k-points changes the quadrupole splitting by 0.12 mm/s.", "At Ir the calculation gives a contact hyperfine field of −6.9 T, counted as positive along the crystal's net spin moment.", "By Löwdin's projections in the DFT code, Ir's d orbitals hold 8.19 electrons, and dxy + dx²−y² − (dxz + dyz)/2 − dz² is −0.07, with z along the axis of Vzz. These counts move charge from anions to cations, so they compare only between sites with like neighbours, and to about 0.03 electron. A positive imbalance makes Vzz more positive, but uneven p orbitals, which aren't counted, often outweigh it.", "The isomer shift is against Ir metal, from the density at the nucleus by a straight line that is fitted to the measured shifts of 7 sites. So few sites make the known error itself unsure, and five of them are complex ions, which we calculated in salts of our own choice.", "The remaining notes are on the crystal's structure and ground state.", "The magnetic order is undecided, since a rougher run with opposed spins, which are slight within the atomic spheres, ended near or below parallel spins and wasn't followed up. DFT often gives a metal weak moments that the real one lacks, so this one's may not be real."]}, "run_times": {"this_property": ["r²SCAN+rVV10 single point with electric field gradients (16 atoms, 432 k-points, spin-polarised): 3.7 min on 16 vCPUs (Intel Xeon).", "r²SCAN+rVV10 single point with electric field gradients on a coarser k-mesh as a check (16 atoms, 6×6×6 k-mesh, spin-polarised): 2.6 min on 4 vCPUs (Intel Xeon).", "r²SCAN+rVV10 single point (16 atoms, 448 k-points, spin-polarised): 1.8 min on 16 vCPUs (AMD EPYC).", "Together these used 99 vCPU-minutes."]}}